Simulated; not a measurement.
{"material": "amorphous SiO₂/largely crystalline HfO₂ with an oxide layer of 75% Th and 25% Ge", "family": "dipole layers between amorphous silica and largely crystalline hafnia", "design": {"dopant": "Ge", "codopant": "Th", "share": 75}, "added_cations_1e14_per_cm2": {"Ge": 1.81, "Th": 5.44}, "method": "Learned potentials made this structure. NEP89 quenched the two films, and PET-MAD relaxed them, and then, with every mass set to 25 u, melted the middle of the stack at 5000 K, held it at 3200 K for 4.5 ps, cooled it to 1400 K in 9 ps and then to 100 K, and relaxed it. r²SCAN at 500 eV (PAW, Γ point, dipole correction) then relaxed it for up to 12 steps, towards 0.12 eV/Å. Atoms tagged 0 stayed where the potentials put them, and those tagged 2 moved as one body. The undoped stacks' and crystalline oxides' values were calculated beforehand in the DFT code, with the same PAW files. A threshold shift is the vacuum step of a blank, which is the same stack with a layer of HfO₂, less this stack's.", "check_against_measurements": "This method missed its check: for six elements, differences between mean shifts were 0.32 V off, where 0.25 was allowed and predicting no change gives 0.44. That supports a large change's direction, and not its size. The other quantities are unchecked. No measured shift was compared for Ge. No measured shift was compared for Th.", "limits": "There is no silicon channel, gate metal or fixed charge, and the layer was put at the interface by hand. The potentials have no explicit long-range electrostatics. PET-MAD's energies favour large dipoles more than r²SCAN's do, so it probably exaggerates differences between layers. The slab's free faces can set its gap. The melt's height is fixed by an assumed volume for each oxide, which the added thickness mostly repeats.", "note": "This is one small glass. Its step scatters from glass to glass by 0.6 to 1.2 V, depending on the layer, so only the mean of many is a prediction. A state's shares are as the DFT code divides it among the atoms, and another division would give other shares.", "zero_of_the_shifts": "The blank only adds HfO₂ to HfO₂, which should shift nothing, yet its vacuum step lies 0.26 ± 0.05 V from that of the stack with no layer, for an unknown cause. So the zero of these shifts is unsure by about that much, and those from the blank were mostly more negative than the measured ones.", "threshold_shift_of_all_cells_V": {"mean": -0.305, "standard_error": 0.062, "cells": 126, "mean_from_the_stack_with_no_layer": -0.036}, "r2SCAN": {"vacuum_step_hafnia_less_silica_eV": -0.7, "slab_gap_eV": 4.054, "highest_filled_state_shares": {"Si": 0.0, "O": 0.95, "Hf": 0.01, "Th": 0.03, "Ge": 0.0}, "lowest_empty_state_shares": {"Si": 0.03, "O": 0.54, "Hf": 0.04, "Th": 0.13, "Ge": 0.25}, "threshold_shift_V": -0.828, "largest_force_left_eV_per_angstrom": 1.098, "dopants": {"Ge": {"effective_coordination_number": 4.45, "oxygen_bond_angstrom": 1.788, "share_of_its_oxygens_on_Si": 0.22, "share_of_its_oxygens_on_Hf": 0.33}, "Th": {"effective_coordination_number": 5.73, "oxygen_bond_angstrom": 2.356, "share_of_its_oxygens_on_Si": 0.31, "share_of_its_oxygens_on_Hf": 0.52}}, "Si_O_Si_bridges": 43, "oxygens_on_one_Si": 10, "O_O_bonds": 0}, "structure_from_the_learned_potentials": {"cell_angstrom": [10.5, 10.5, 29.0], "elements": "Si O O O O O O O O O Si O Si O O Si Si Si O O O O Si O O O O O Si O O Si O O O Si Si O O O O O O O O Si O Si O O Si Si Si O Si Si Si Si O O Si O O Si O O O Si O O Si O O O Hf Hf Hf O O Hf Hf O O O O Hf O O O Hf O O Hf O O O Hf O O Hf Hf Hf O Hf O O O O Hf O Hf O O O Hf Hf O O O O Hf O Hf O Hf O O O O Hf O O O O O O O Hf O O O O Hf Hf Th O O O Ge O Th O O Th O Th Th O O O Ge O O Th O O O O", "tags": "101111111000101100001001001001001111110001001000101111111000110011000111211211111111222211121212121221211221222221112122212122121222112111211222111111111111111111111111", "positions_angstrom": [[5.918, 3.779, 11.446], [1.604, 3.578, 8.415], [8.983, 1.619, 9.45], [1.044, 2.473, 10.698], [9.651, 3.992, 9.999], [8.383, 9.644, 9.561], [6.834, 0.98, 12.26], [4.421, 3.347, 11.934], [5.301, 10.268, 10.543], [5.848, 6.997, 8.778], [1.526, 3.075, 6.882], [8.261, 9.441, 5.151], [8.602, 2.783, 10.474], [1.726, 1.472, 6.816], [9.474, 8.097, 11.663], [9.446, 8.709, 13.206], [8.939, 3.014, 5.797], [4.393, 4.19, 6.824], [9.164, 0.213, 7.274], [5.529, 4.785, 5.765], [3.112, 1.05, 10.022], [5.599, 0.946, 5.979], [9.341, 0.075, 5.656], [0.533, 8.771, 13.79], [7.541, 5.536, 7.335], [2.897, 3.779, 6.218], [3.969, 1.923, 14.142], [0.413, 10.182, 5.394], [8.28, 0.438, 8.594], [8.598, 7.73, 14.158], [4.138, 5.215, 8.057], [7.196, 8.347, 5.783], [3.98, 4.582, 14.391], [7.033, 8.796, 11.616], [0.825, 10.313, 10.058], [7.616, 2.156, 13.07], [1.531, 9.123, 9.214], [6.763, 3.572, 12.854], [1.435, 9.415, 7.634], [3.192, 10.084, 5.746], [8.231, 4.339, 5.094], [8.952, 2.517, 12.074], [5.116, 2.912, 7.52], [6.744, 0.899, 8.309], [8.216, 7.063, 9.662], [7.1, 5.345, 5.775], [7.702, 2.66, 6.82], [7.386, 6.855, 8.279], [3.062, 9.04, 9.754], [7.171, 6.848, 5.095], [0.772, 3.748, 9.772], [4.806, 5.912, 9.375], [1.69, 0.967, 10.891], [7.011, 3.103, 10.378], [4.065, 10.296, 9.549], [8.263, 8.416, 10.61], [6.051, 10.072, 11.979], [1.708, 10.411, 6.378], [7.702, 8.119, 7.312], [9.097, 1.572, 5.005], [3.659, 3.321, 13.416], [5.61, 5.103, 10.533], [4.488, 10.1, 7.975], [6.295, 1.896, 7.118], [1.067, 7.58, 9.494], [1.632, 0.672, 12.453], [5.653, 8.899, 5.801], [4.717, 10.113, 6.366], [10.487, 3.394, 6.308], [1.336, 5.127, 10.48], [1.989, 6.656, 10.458], [3.532, 6.534, 10.115], [4.785, 5.928, 23.995], [1.251, 6.0, 20.317], [5.364, 2.22, 18.373], [6.224, 9.432, 22.468], [10.422, 2.483, 18.62], [1.202, 0.851, 18.3], [9.43, 10.119, 15.999], [7.924, 0.686, 19.926], [5.202, 5.968, 18.615], [9.027, 2.462, 20.14], [6.484, 2.331, 20.237], [6.485, 9.605, 16.063], [2.344, 5.93, 23.944], [0.974, 2.431, 22.463], [10.036, 9.43, 23.994], [5.109, 0.681, 22.177], [9.016, 9.409, 19.817], [7.616, 0.712, 16.375], [6.525, 7.701, 18.38], [10.358, 7.681, 22.18], [5.173, 9.367, 18.798], [5.11, 7.679, 22.181], [4.019, 0.441, 18.102], [10.36, 4.181, 22.179], [2.57, 7.705, 19.865], [2.344, 2.431, 23.936], [9.113, 4.185, 18.219], [8.89, 4.179, 23.572], [6.227, 2.43, 22.473], [7.794, 4.177, 19.833], [10.036, 5.93, 23.994], [7.926, 7.656, 19.861], [3.966, 7.756, 18.293], [5.11, 4.179, 22.18], [2.385, 0.678, 21.981], [1.132, 4.137, 18.581], [0.975, 5.931, 22.468], [2.344, 9.434, 23.941], [3.637, 4.178, 23.569], [7.595, 2.433, 23.95], [7.638, 4.176, 21.988], [10.202, 2.611, 16.484], [2.641, 4.233, 19.846], [10.496, 5.907, 18.584], [7.637, 0.686, 21.988], [1.289, 2.362, 20.362], [7.636, 7.68, 21.987], [4.785, 9.429, 23.992], [3.638, 0.678, 23.566], [3.743, 2.512, 19.61], [6.224, 5.929, 22.47], [3.633, 4.76, 17.895], [3.639, 7.679, 23.57], [7.594, 9.434, 23.941], [7.984, 1.749, 14.583], [2.387, 4.182, 21.982], [6.568, 0.499, 18.418], [8.889, 7.68, 23.571], [10.038, 2.429, 23.992], [10.358, 0.68, 22.176], [9.072, 7.478, 17.946], [3.796, 5.942, 20.126], [4.785, 2.428, 23.995], [1.289, 9.442, 20.208], [3.791, 9.464, 20.214], [2.572, 0.694, 19.803], [7.595, 5.931, 23.943], [9.817, 3.972, 14.359], [6.514, 9.395, 20.375], [2.387, 7.68, 21.986], [0.974, 9.43, 22.467], [8.89, 0.68, 23.571], [7.486, 7.278, 16.066], [9.217, 10.285, 13.193], [6.508, 5.938, 20.299], [2.021, 0.121, 15.463], [1.888, 7.696, 13.679], [8.137, 5.245, 15.996], [0.388, 4.777, 12.833], [5.107, 9.799, 13.24], [1.285, 7.542, 18.242], [10.466, 9.471, 17.986], [3.252, 8.024, 14.673], [4.242, 0.068, 15.18], [3.22, 5.868, 15.964], [1.417, 6.107, 14.287], [6.246, 4.131, 18.442], [0.327, 5.506, 16.585], [9.618, 4.277, 16.149], [9.013, 5.933, 20.054], [1.818, 7.092, 11.998], [0.307, 0.84, 14.4], [8.948, 0.944, 18.11], [5.818, 1.81, 16.43], [2.035, 3.473, 13.145], [5.341, 6.344, 16.456]]}, "structure_after_r2SCAN": {"cell_angstrom": [10.5, 10.5, 29.0], "elements": "Si O O O O O O O O O Si O Si O O Si Si Si O O O O Si O O O O O Si O O Si O O O Si Si O O O O O O O O Si O Si O O Si Si Si O Si Si Si Si O O Si O O Si O O O Si O O Si O O O Hf Hf Hf O O Hf Hf O O O O Hf O O O Hf O O Hf O O O Hf O O Hf Hf Hf O Hf O O O O Hf O Hf O O O Hf Hf O O O O Hf O Hf O Hf O O O O Hf O O O O O O O Hf O O O O Hf Hf Th O O O Ge O Th O O Th O Th Th O O O Ge O O Th O O O O", "tags": "101111111000101100001001001001001111110001001000101111111000110011000111211211111111222211121212121221211221222221112122212122121222112111211222111111111111111111111111", "positions_angstrom": [[5.95, 3.67, 11.41], [1.604, 3.578, 8.415], [9.025, 1.599, 9.4], [1.078, 2.464, 10.623], [9.65, 3.986, 9.869], [8.299, 9.635, 9.513], [7.036, 0.936, 12.114], [4.519, 3.077, 11.927], [5.38, 10.218, 10.516], [5.848, 6.997, 8.778], [1.526, 3.075, 6.882], [8.261, 9.441, 5.151], [8.648, 2.789, 10.39], [1.726, 1.472, 6.816], [9.703, 8.336, 11.381], [9.928, 8.715, 12.97], [8.939, 3.014, 5.797], [4.393, 4.19, 6.824], [9.164, 0.213, 7.274], [5.529, 4.785, 5.765], [3.222, 1.116, 9.822], [5.599, 0.946, 5.979], [9.341, 0.075, 5.656], [1.033, 9.007, 13.346], [7.541, 5.536, 7.335], [2.897, 3.779, 6.218], [3.425, 2.008, 14.232], [0.413, 10.182, 5.394], [8.28, 0.438, 8.594], [9.502, 7.329, 13.754], [4.138, 5.215, 8.057], [7.196, 8.347, 5.783], [4.224, 4.549, 14.188], [7.135, 8.739, 11.658], [0.884, 10.368, 9.971], [7.761, 2.117, 12.967], [1.583, 9.12, 9.207], [6.86, 3.51, 12.791], [1.435, 9.415, 7.634], [3.192, 10.084, 5.746], [8.231, 4.339, 5.094], [9.032, 2.458, 11.947], [5.116, 2.912, 7.52], [6.744, 0.899, 8.309], [8.23, 7.046, 9.658], [7.1, 5.345, 5.775], [7.702, 2.66, 6.82], [7.386, 6.855, 8.279], [3.099, 9.076, 9.801], [7.171, 6.848, 5.095], [0.774, 3.789, 9.791], [4.824, 5.884, 9.375], [1.82, 1.033, 10.678], [7.051, 3.101, 10.301], [4.137, 10.294, 9.535], [8.312, 8.426, 10.56], [6.178, 10.074, 11.926], [1.708, 10.411, 6.378], [7.702, 8.119, 7.312], [9.097, 1.572, 5.005], [3.598, 3.342, 13.308], [5.554, 5.027, 10.558], [4.488, 10.1, 7.975], [6.295, 1.896, 7.118], [1.129, 7.581, 9.471], [1.983, 0.703, 12.221], [5.653, 8.899, 5.801], [4.717, 10.113, 6.366], [10.487, 3.394, 6.308], [1.254, 5.172, 10.524], [2.011, 6.618, 10.433], [3.546, 6.523, 10.072], [5.408, 5.576, 23.484], [1.845, 5.654, 19.777], [5.826, 2.117, 17.931], [6.846, 9.079, 21.958], [11.02, 2.106, 18.185], [1.625, 0.428, 17.976], [9.202, 9.274, 15.826], [8.456, 0.342, 19.392], [5.837, 5.61, 18.2], [9.612, 2.096, 19.661], [7.069, 2.081, 19.768], [6.48, 9.256, 16.01], [2.966, 5.578, 23.433], [1.596, 2.078, 21.953], [10.658, 9.078, 23.484], [5.732, 0.329, 21.667], [9.609, 9.097, 19.199], [7.842, 0.294, 16.022], [7.137, 7.33, 17.943], [10.981, 7.328, 21.67], [5.771, 9.021, 18.156], [5.733, 7.327, 21.671], [4.351, 0.01, 17.574], [10.982, 3.829, 21.668], [3.159, 7.362, 19.357], [2.966, 2.079, 23.426], [9.642, 3.805, 17.668], [9.512, 3.827, 23.062], [6.849, 2.078, 21.963], [8.406, 3.822, 19.373], [10.658, 5.578, 23.484], [8.578, 7.332, 19.374], [4.53, 7.33, 17.748], [5.732, 3.827, 21.67], [3.008, 0.326, 21.471], [1.71, 3.794, 18.052], [1.597, 5.579, 21.958], [2.966, 9.082, 23.431], [4.26, 3.826, 23.059], [8.217, 2.081, 23.44], [8.26, 3.824, 21.477], [10.857, 2.208, 16.098], [3.203, 3.872, 19.358], [11.084, 5.558, 18.033], [8.26, 0.334, 21.478], [1.889, 2.058, 19.868], [8.259, 7.328, 21.476], [5.407, 9.077, 23.482], [4.26, 0.326, 23.056], [4.305, 2.108, 19.209], [6.846, 5.577, 21.96], [4.338, 4.253, 17.505], [4.261, 7.326, 23.06], [8.217, 9.082, 23.431], [8.164, 1.663, 14.461], [3.01, 3.83, 21.472], [6.967, 0.333, 17.984], [9.511, 7.328, 23.06], [10.66, 2.077, 23.482], [10.981, 0.328, 21.666], [9.676, 7.053, 17.452], [4.397, 5.597, 19.654], [5.407, 2.076, 23.485], [1.888, 9.015, 19.736], [4.402, 9.071, 19.65], [3.124, 0.259, 19.329], [8.217, 5.579, 23.433], [10.288, 3.327, 14.036], [7.123, 9.079, 19.814], [3.009, 7.328, 21.476], [1.597, 9.078, 21.956], [9.512, 0.328, 23.061], [7.997, 7.062, 15.668], [9.409, 10.206, 13.32], [7.142, 5.57, 19.821], [1.915, -0.208, 15.481], [2.357, 7.904, 13.519], [8.762, 5.008, 15.323], [0.434, 5.228, 13.226], [5.252, 9.979, 13.213], [1.908, 7.134, 17.62], [10.978, 9.132, 17.265], [3.759, 8.174, 14.472], [4.291, 0.096, 15.166], [3.734, 5.898, 15.788], [1.845, 6.488, 14.416], [6.921, 3.832, 17.924], [0.804, 5.02, 15.992], [10.014, 3.803, 15.82], [9.65, 5.558, 19.544], [1.984, 7.052, 11.98], [0.74, 1.077, 14.022], [9.386, 0.652, 17.524], [5.983, 1.52, 16.017], [2.122, 3.894, 12.898], [5.965, 6.011, 16.066]]}, "run_times": ["melt and quench of 2 cells with the learned potential PET-MAD, 64 runs (168 atoms): 3,576 to 6,918 s each on 4 vCPUs (AMD EPYC, Intel Xeon).", "r²SCAN relaxation, 127 runs (168 atoms): 183 to 1,219 s each on 16 vCPUs (AMD EPYC, Intel Xeon).", "HSE06 single point, 4 runs (168 atoms): 518 to 1,259 s each on 16 vCPUs (AMD EPYC, Intel Xeon)."]}